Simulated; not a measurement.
{"formula": "CaZnSn", "space_group": "P6_3mc", "property": "surface energy and work function", "of": {"face": "(0 0 0 1)", "terminations": ["Zn, with Sn at 0.70 Å beneath it as cut", "Ca, with Sn at 1.66 Å beneath it as cut"]}, "method": {"name": "r²SCAN on a slab", "program": "dft", "known_error": "In our r²SCAN tests, work functions were 0.2 eV too low on average and up to 0.7 (37 faces of 16 crystals), and five elements' mean surface energies within 21% of measurement; compounds' are untested."}, "notes": ["The surface stress is rough: in our test on one face of a metal, it went from 0.8 to 1.9 N/m with the mesh and the thickness.", "The cut breaks 16.1 Ca–Sn (3.42 Å), 16.1 Ca–Zn (3.04 Å), 5.4 Ca–Ca (3.79 Å) and 5.4 Zn–Sn (3.09 Å) bonds per nm², for the two new faces together.", "The slab's two sides differ, so its energy and stress are their means, and any pair of numbers is in the order of the terminations.", "The slab is bare and stoichiometric. A learned potential (PET-OMat) chose its cut and starting positions, from which r²SCAN relaxed it, with its middle held. A reconstruction may have been missed, and no other thickness was tried.", "The values leave out spin–orbit coupling."], "values": {"mean_surface_energy_J_per_m2": 0.85, "work_function_eV": [4.4, 2.49], "mean_tensile_surface_stress_averaged_over_directions_N_per_m": 0.3, "outer_atoms_move_out_from_slab_middle_A": [{"Zn": -0.52}, {"Ca": -0.03}]}, "structure": {"cell": {"a": 4.644, "c": 7.579}, "sites": [["Ca", "2a", 0, 0, 0], ["Zn", "2b", "1/3", "2/3", 0.1882], ["Sn", "2b", "1/3", "2/3", 0.7802]], "relaxed_in": "r²SCAN", "starting_structure": "a measured one from the Crystallography Open Database", "slab": {"atoms": 12, "thickness_A": 15.2, "surface_cell": {"a": 4.64, "b": 4.64, "gamma": 120.0}}}, "ground_state": {"method": "r²SCAN", "program": "dft", "energy_above_hull_meV_per_atom": 0, "magnetic_order": "none"}, "run_times": {"this_property": ["The learned potential PET-OMat, first guess at the structure, which DFT may not use (6 atoms): 9 s on 4 vCPUs (Intel Xeon).", "The learned potential PET-OMat, screening and relaxations of candidate slabs, 3 runs (at most 112 atoms): from 40 s (1 face) to 3.3 min (12 faces) on 16 vCPUs, summing to 5.1 min.", "r²SCAN relaxation in a fixed cell, 5 runs (cell with vacuum): from 16 s (12 atoms, 64 k-points, 5 steps) to 4.3 min (60 atoms, 16 k-points, 7 steps) on 16 vCPUs (AMD EPYC), summing to 8.1 min.", "r²SCAN single point, 4 runs: from 13 s (6 atoms, 1,296 k-points) to 82 s (6 atoms, 1,632 k-points) on 4 vCPUs (AMD EPYC), summing to 3.3 min.", "r²SCAN single point, 5 runs: from 51 s (12 atoms, 720 k-points) to 3.4 min (60 atoms, 30 k-points, cell with vacuum) on 16 vCPUs (AMD EPYC), summing to 7.7 min.", "Together these used 5.8 vCPU-hours.", "These runs were for 5 cuts of its faces together."]}}